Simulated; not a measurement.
{"formula": "KLi2(OH)3", "space_group": "P2_1/m", "property": "Bader charges", "method": {"name": "r²SCAN+rVV10, with Bader's analysis of the density", "program": "our DFT code", "known_error": "In our tests on over 100 crystals, our DFT code's and VASP's mean charges of an element differed by 0.01 e in the median, and by about 0.3 e at most, in perchlorates, where our DFT code's match a calculation with all the electrons."}, "notes": ["Sites are numbered by element in the order of the structure's list, and are given only where an element's atoms differ by 0.05 e or more.", "A Bader charge is not an oxidation state: in a salt it's usually smaller, and in an alloy it also counts how the atoms share the space.", "Our own script averages the atoms' charges, and gives any maximum of the density on a bond between two like atoms of a non-metal or metalloid to those atoms.", "The remaining notes are on the crystal's structure and ground state.", "The gap in r²SCAN+rVV10 is typically 20 to 30% too narrow, by our tests."], "caution": "The crystal's structure or ground state is in some doubt; see the notes after the results.", "values": {"mean_charges_e": {"K": 0.85, "Li": 0.89, "O": -1.43, "H": 0.56}, "charges_of_unlike_sites_e": {"O1": -1.42, "O2": -1.46, "O3": -1.4}, "mean_basin_volumes_Å3": {"K": 18.3, "Li": 2.9, "O": 17.4, "H": 2.1}}, "structure": {"cell": {"a": 5.663, "b": 5.034, "c": 5.946, "beta": 102.48}, "sites": [["K", "2e", 0.1579, 0.25, 0.2734], ["Li", "4f", 0.3487, 0.0043, 0.8156], ["O", "2e", 0.0881, 0.25, 0.7967], ["O", "2e", 0.6182, 0.25, 0.9207], ["O", "2e", 0.6763, 0.25, 0.4203], ["H", "2e", 0.6135, 0.25, 0.5586], ["H", "2e", 0.7806, 0.25, 0.8906], ["H", "2e", 0.9687, 0.25, 0.6518]], "relaxed_in": "r²SCAN+rVV10", "starting_structure": "a calculated one from the Materials Project"}, "ground_state": {"method": "r²SCAN+rVV10", "program": "our DFT code", "energy_above_hull_meV_per_atom": 0, "magnetic_order": "none"}, "notes_on_the_results": {"notes": ["The remaining notes are on the crystal's structure and ground state.", "Learned potentials relaxed some other structures of this formula and put them higher, and DFT didn't calculate them, so one may still be lower."]}, "run_times": {"this_property": ["Our DFT code, r²SCAN+rVV10 single point with Bader charges (18 atoms, 240 k-points): 7 s on 16 vCPUs (AMD EPYC)."]}}